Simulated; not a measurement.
{"series": "Ions by the loss of NH2 from SnFₙ(NH2), in the gas", "what_changes": "the number of F ligands, n", "about": "These values are gathered from the members' own records, and the series may have further members that aren't given here. A pair of members is compared in the methods that have both. The methods disagree on it if two put it in opposite orders, each by more than any stated margin, and it's otherwise too close to tell if one is within that margin. Signs are counted likewise. A percentage is null where the mean size is within the margin. Agreement between methods doesn't show that they're right.", "quantities": [{"quantity": "the threshold at 0 K of dissociative attachment, with the electron on what is lost, in eV", "methods_and_checks": ["A threshold is the least energy that an electron has to bring for the parts at rest, with no barrier or resonance calculated, and a negative one means that the step gives out energy. Single points in PySCF, in a triple-zeta basis with diffuse functions (quadruple zeta for CCSD(T)), on ωB97X-D3(BJ) structures, with a shared spin–orbit shift and, unless the value is vertical, zero-point energy. A member may never have been made. Each ion has the lowest form that any start reached. Other isomers weren't searched for, and may lie lower. Thresholds of attachment aren't checked against measurements."], "members": [{"member": "e⁻ + Sn(NH2) → Sn + NH2⁻", "note": "One determinant may give only part of the spin–orbit lowering of the free Sn, so thresholds that produce it may be too high.", "ωB97M-V": 2.35, "PBE0-D3(BJ)": 2.43, "r²SCAN-D4": 2.44, "B2GP-PLYP-D3(BJ)": 2.38, "CCSD(T)": 2.29}, {"member": "e⁻ + SnF(NH2) → SnF + NH2⁻", "ωB97M-V": 2.66, "PBE0-D3(BJ)": 2.71, "r²SCAN-D4": 2.71, "B2GP-PLYP-D3(BJ)": 2.69, "CCSD(T)": 2.65}, {"member": "e⁻ + SnF2(NH2) → SnF2 + NH2⁻", "ωB97M-V": 0.36, "PBE0-D3(BJ)": 0.54, "r²SCAN-D4": 0.59, "B2GP-PLYP-D3(BJ)": 0.32, "CCSD(T)": 0.29}, {"member": "e⁻ + SnF3(NH2) → SnF3 + NH2⁻", "ωB97M-V": 2.43, "PBE0-D3(BJ)": 2.45, "r²SCAN-D4": 2.32, "B2GP-PLYP-D3(BJ)": 2.44, "CCSD(T)": 2.5}], "agreement": {"margin": 0.05, "all methods": {"on_each_member's_sign": {"agree": 4, "disagree": 0}, "on_each_pair's_order": {"agree": 5, "disagree": 1}}, "PBE0-D3(BJ) against ωB97M-V": {"on_each_member's_sign": {"agree": 4, "disagree": 0}, "on_each_pair's_order": {"agree": 5, "disagree": 0, "too_close_to_tell": 1}, "mean_difference": 0.0825, "mean_absolute_difference_as_percent_of_the_mean_size": 4.2, "mean_absolute_difference_in_changes_between_members_as_percent_of_their_mean_size": 7.3}, "r²SCAN-D4 against ωB97M-V": {"on_each_member's_sign": {"agree": 4, "disagree": 0}, "on_each_pair's_order": {"agree": 5, "disagree": 1}, "mean_difference": 0.065, "mean_absolute_difference_as_percent_of_the_mean_size": 6.2, "mean_absolute_difference_in_changes_between_members_as_percent_of_their_mean_size": 15.2}, "B2GP-PLYP-D3(BJ) against ωB97M-V": {"on_each_member's_sign": {"agree": 4, "disagree": 0}, "on_each_pair's_order": {"agree": 6, "disagree": 0}, "mean_difference": 0.0075, "mean_absolute_difference_as_percent_of_the_mean_size": 1.4, "mean_absolute_difference_in_changes_between_members_as_percent_of_their_mean_size": 3.3}, "CCSD(T) against ωB97M-V": {"on_each_member's_sign": {"agree": 4, "disagree": 0}, "on_each_pair's_order": {"agree": 6, "disagree": 0}, "mean_difference": -0.0175, "mean_absolute_difference_as_percent_of_the_mean_size": 2.7, "mean_absolute_difference_in_changes_between_members_as_percent_of_their_mean_size": 6.7}}}, {"quantity": "the threshold at 0 K of dissociative ionisation, in eV", "methods_and_checks": ["A threshold is the least energy that an electron has to bring for the parts at rest, with no barrier or resonance calculated, and a negative one means that the step gives out energy. Single points in PySCF, in a triple-zeta basis with diffuse functions (quadruple zeta for CCSD(T)), on ωB97X-D3(BJ) structures, with a shared spin–orbit shift and, unless the value is vertical, zero-point energy. A member may never have been made. Each ion has the lowest form that any start reached. Other isomers weren't searched for, and may lie lower. The check that follows covers only the members that are marked as within it. On 16 measured thresholds of dissociative ionisation (of halomethanes, three hydrides and three carbonyls), ωB97M-V is off by a mean of 0.25 eV (2.1%), which passes the limit of 3% that was set beforehand, as do its trends."], "members": [{"member": "e⁻ + Sn(NH2) → Sn⁺ + NH2 + 2 e⁻", "ωB97M-V": 10.06, "PBE0-D3(BJ)": 10.13, "r²SCAN-D4": 10.22, "B2GP-PLYP-D3(BJ)": 10.09, "CCSD(T)": 10.14}, {"member": "e⁻ + SnF(NH2) → SnF⁺ + NH2 + 2 e⁻", "ωB97M-V": 10.56, "PBE0-D3(BJ)": 10.54, "r²SCAN-D4": 10.58, "B2GP-PLYP-D3(BJ)": 10.55, "CCSD(T)": 10.6}, {"member": "e⁻ + SnF2(NH2) → SnF2⁺ + NH2 + 2 e⁻", "ωB97M-V": 12.08, "PBE0-D3(BJ)": 12.03, "r²SCAN-D4": 12.01, "B2GP-PLYP-D3(BJ)": 12.09, "CCSD(T)": 12.16}, {"member": "e⁻ + SnF3(NH2) → SnF3⁺ + NH2 + 2 e⁻", "ωB97M-V": 13.25, "PBE0-D3(BJ)": 13.15, "r²SCAN-D4": 13.06, "B2GP-PLYP-D3(BJ)": 13.25, "CCSD(T)": 13.31}], "agreement": {"margin": 0.05, "all methods": {"on_each_member's_sign": {"agree": 4, "disagree": 0}, "on_each_pair's_order": {"agree": 6, "disagree": 0}}, "PBE0-D3(BJ) against ωB97M-V": {"on_each_member's_sign": {"agree": 4, "disagree": 0}, "on_each_pair's_order": {"agree": 6, "disagree": 0}, "mean_difference": -0.025, "mean_absolute_difference_as_percent_of_the_mean_size": 0.5, "mean_absolute_difference_in_changes_between_members_as_percent_of_their_mean_size": 4.9}, "r²SCAN-D4 against ωB97M-V": {"on_each_member's_sign": {"agree": 4, "disagree": 0}, "on_each_pair's_order": {"agree": 6, "disagree": 0}, "mean_difference": -0.02, "mean_absolute_difference_as_percent_of_the_mean_size": 1.0, "mean_absolute_difference_in_changes_between_members_as_percent_of_their_mean_size": 10.3}, "B2GP-PLYP-D3(BJ) against ωB97M-V": {"on_each_member's_sign": {"agree": 4, "disagree": 0}, "on_each_pair's_order": {"agree": 6, "disagree": 0}, "mean_difference": 0.0075, "mean_absolute_difference_as_percent_of_the_mean_size": 0.1, "mean_absolute_difference_in_changes_between_members_as_percent_of_their_mean_size": 1.2}, "CCSD(T) against ωB97M-V": {"on_each_member's_sign": {"agree": 4, "disagree": 0}, "on_each_pair's_order": {"agree": 6, "disagree": 0}, "mean_difference": 0.065, "mean_absolute_difference_as_percent_of_the_mean_size": 0.6, "mean_absolute_difference_in_changes_between_members_as_percent_of_their_mean_size": 1.3}}}, {"quantity": "the threshold at 0 K of dissociative attachment, with the electron on what remains, in eV", "methods_and_checks": ["A threshold is the least energy that an electron has to bring for the parts at rest, with no barrier or resonance calculated, and a negative one means that the step gives out energy. Single points in PySCF, in a triple-zeta basis with diffuse functions (quadruple zeta for CCSD(T)), on ωB97X-D3(BJ) structures, with a shared spin–orbit shift and, unless the value is vertical, zero-point energy. A member may never have been made. Each ion has the lowest form that any start reached. Other isomers weren't searched for, and may lie lower. Thresholds of attachment aren't checked against measurements."], "members": [{"member": "e⁻ + Sn(NH2) → Sn⁻ + NH2", "ωB97M-V": 1.91, "PBE0-D3(BJ)": 1.72, "r²SCAN-D4": 1.61, "B2GP-PLYP-D3(BJ)": 1.91, "CCSD(T)": 1.77}, {"member": "e⁻ + SnF(NH2) → SnF⁻ + NH2", "ωB97M-V": 2.28, "PBE0-D3(BJ)": 2.1, "r²SCAN-D4": 2.01, "B2GP-PLYP-D3(BJ)": 2.29, "CCSD(T)": 2.25}, {"member": "e⁻ + SnF2(NH2) → SnF2⁻ + NH2", "ωB97M-V": -0.04, "PBE0-D3(BJ)": -0.04, "r²SCAN-D4": -0.04, "B2GP-PLYP-D3(BJ)": -0.08, "CCSD(T)": -0.05}, {"member": "e⁻ + SnF3(NH2) → SnF3⁻ + NH2", "ωB97M-V": -1.04, "PBE0-D3(BJ)": -1.04, "r²SCAN-D4": -1.12, "B2GP-PLYP-D3(BJ)": -1.1, "CCSD(T)": -0.96}], "agreement": {"margin": 0.05, "all methods": {"on_each_member's_sign": {"agree": 3, "disagree": 0, "too_close_to_tell": 1}, "on_each_pair's_order": {"agree": 6, "disagree": 0}}, "PBE0-D3(BJ) against ωB97M-V": {"on_each_member's_sign": {"agree": 3, "disagree": 0, "too_close_to_tell": 1}, "on_each_pair's_order": {"agree": 6, "disagree": 0}, "mean_difference": -0.0925, "mean_absolute_difference_as_percent_of_the_mean_size": 7.0, "mean_absolute_difference_in_changes_between_members_as_percent_of_their_mean_size": 6.3}, "r²SCAN-D4 against ωB97M-V": {"on_each_member's_sign": {"agree": 3, "disagree": 0, "too_close_to_tell": 1}, "on_each_pair's_order": {"agree": 6, "disagree": 0}, "mean_difference": -0.162, "mean_absolute_difference_as_percent_of_the_mean_size": 12.3, "mean_absolute_difference_in_changes_between_members_as_percent_of_their_mean_size": 9.2}, "B2GP-PLYP-D3(BJ) against ωB97M-V": {"on_each_member's_sign": {"agree": 3, "disagree": 0, "too_close_to_tell": 1}, "on_each_pair's_order": {"agree": 6, "disagree": 0}, "mean_difference": -0.0225, "mean_absolute_difference_as_percent_of_the_mean_size": 2.1, "mean_absolute_difference_in_changes_between_members_as_percent_of_their_mean_size": 2.1}, "CCSD(T) against ωB97M-V": {"on_each_member's_sign": {"agree": 3, "disagree": 0, "too_close_to_tell": 1}, "on_each_pair's_order": {"agree": 6, "disagree": 0}, "mean_difference": -0.025, "mean_absolute_difference_as_percent_of_the_mean_size": 4.9, "mean_absolute_difference_in_changes_between_members_as_percent_of_their_mean_size": 5.7}}}]}